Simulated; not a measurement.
{"formula": "VO(PO4)", "space_group": "C2/m", "property": "point defect", "of": {"defect": "V vacancy"}, "method": {"name": "r²SCAN+rVV10 supercell at one k-point, searched from several starting structures in PBEsol, corrected for its size, and set against HSE06's band edges", "program": "VASP 6.6.1, with our DFT code for the band edges and the permittivity, and pydefect 0.10.1 for the correction"}, "notes": ["Charges from +1 to −5 were calculated, in a supercell of 112 atoms whose images lie 11.1 Å apart. There, at one mean-value k-point, away from Γ, VASP relaxed 50 defect structures with PBEsol, and then, with r²SCAN+rVV10, the best at each charge that the defect held. A relaxation stops, often at its first step in the second functional, once it is predicted to gain under 4 meV more in the first or 8 meV in the second, and that gain is counted. One that runs out of steps may have up to 50 meV left. The size correction (after Kumagai and Oba) uses a static permittivity of 3.9 to 15.9 by axis.", "Only the nearest neighbours are listed, so longer bonds may be left out.", "The remaining notes are on the crystal's structure and ground state.", "In our tests on thirteen oxides of pentavalent V, the gap in r²SCAN was from 13% narrower than the measured one to 30% wider, and more often wider."], "caution": "Some of these results are doubtful; see the notes after them.", "values": {"stable_charges": null, "transition_levels": null, "formation_energy_with_fermi_level_at_valence_band_top_eV": null, "formation_energy_with_fermi_level_in_mid_gap_eV": null}, "structure": {"cell": {"a": 8.678, "b": 6.184, "c": 6.199, "beta": 105.39}, "sites": [["V", "4i", 0.1841, 0, 0.2204], ["P", "4i", 0.2463, 0, 0.752], ["O", "4i", 0.1221, 0, 0.8909], ["O", "4i", 0.1525, 0, 0.5043], ["O", "4i", 0.3693, 0, 0.2746], ["O", "8j", 0.1457, 0.3004, 0.1953]], "relaxed_in": "r²SCAN+rVV10", "starting_structure": "a calculated one from the Materials Project"}, "ground_state": {"method": "r²SCAN+rVV10", "program": "our DFT code", "energy_above_hull_meV_per_atom": 23, "magnetic_order": "none"}, "notes_on_the_results": {"notes": ["The band edges are HSE06's, by our DFT code, 3.3 eV apart. Aligned by the mean electrostatic potential, HSE06's valence-band top lies 0.74 eV below r²SCAN+rVV10's, and its conduction-band bottom 0.60 eV above r²SCAN+rVV10's, whose gap is 2.01 eV with the supercell's settings. Unless it is said below, a deep level stays put while those edges move, so its depth changes by that edge's shift.", "The defect's levels aren't settled, since at a charge of −3 a run didn't finish or didn't settle.", "The study goes on without counting those runs of the defect, so none of the numbers below is settled. As the Fermi level rises through the gap, the defect's charge goes from +1 to 0, then −1, then −5. (+1/0) lies 1.29 eV above the valence-band top and 2.06 eV below the conduction-band bottom. (0/−1) lies 2.02 eV above the valence-band top and 1.33 eV below the conduction-band bottom. (−1/−5) lies 2.86 eV above the valence-band top and 0.49 eV below the conduction-band bottom. It takes more than one electron at once (negative U), and there the charge −2 lies 0.03 eV higher, −3 lies 0.67 eV higher and −4 lies 0.12 eV higher.", "At a charge of −5, one P atom nearby moves 1.4 Å towards the site, and then has 4 O at 1.47 to 1.58 Å. At a charge of −1, one O atom nearby moves 1.5 Å, into the empty site, and then has 2 O at 1.47 Å. At a charge of 0, with one unpaired electron and 79% of the atoms' spin on two O, one O atom nearby moves 1.7 Å, and then has 1 O at 1.20 Å. At a charge of +1, one O atom nearby moves 1.5 Å, and then has 1 O at 1.23 Å, while one other O atom moves 0.8 Å towards the site.", "Formation energy, not settled: 5.98 eV with the Fermi level in mid-gap (4.69 eV at the valence-band top and 2.69 eV at the conduction-band bottom), under the conditions of growth that favour the defect most, with a chemical potential, counted from the element at 0 K, of −6.43 eV for V, in equilibrium with O₂ gas at 1000 K and 1 bar and solid VP₂O₇ from Alexandria. Under the conditions that favour it least, it costs 1.36 eV more.", "At a charge of −1 the defect can capture a hole from the valence-band top, which frees 2.02 eV. Its luminescence isn't settled, since its levels aren't, so these numbers are only for information. The atoms then rearrange, by 10.9 amu^½ Å in mass-weighted distance, and give 1.24 eV to phonons, so the emission peaks at 0.77 eV. Of that relaxation, 0.21 eV is the correction for the cell's size, mostly for the ions' polarisation beyond it. The motion and its forces are only those within the cell. An atom moves by 1.5 Å or more, so that distance is too long if a like site lies nearer. By the forces that set off that motion, the phonons' mean energy is 38 meV, and so the Huang–Rhys factor is 32. That makes the band 0.51 eV wide at half its height in the cold, and 0.65 eV at 300 K. The two states' parabolas cross 0.12 eV up, which is the classical barrier to capture without light. Any error in HSE06's gap passes into these energies.", "At a charge of −1 and −3 at least one starting structure didn't settle, or rearranged the whole cell, and is left out. At a charge of −3 or above, the vacancy's holes can bond the anions around it in many ways. So further starting structures brought those anions together, or moved one towards the empty site. The most promising new structures, if any, were also relaxed in r²SCAN+rVV10, and count where it finds them clearly lower. A still lower one isn't ruled out. At a charge of −5 the correction for the cell's size is 4.0 eV. It takes the charge as a point, and hasn't been tested here at so high a charge, so what rests on that state is less sure than usual.", "The remaining notes are on the crystal's structure and ground state.", "The crystal lies 23 meV per atom above another structure of this formula, one from the Materials Project in space group P4/n."], "on_the_method": {"known_error": "This sort of defect wasn't checked systematically, but donors' levels deeper than 0.1 eV were 0.4 eV from measured ones on average, and anion vacancies' 0.6 eV; formation energies were 0.5 eV off for Schottky and Frenkel pairs, nearly all in halides, and a like calculation of neutral oxygen vacancies was 0.8 eV off."}}, "run_times": {"this_property": ["Our DFT code, r²SCAN single point, 2 runs (14 atoms): 9 s (60 k-points) and 18 s (245 k-points) on 4 vCPUs (AMD EPYC).", "Our DFT code, r²SCAN single point with band energies (14 atoms, 60 k-points, bands at 115 k-points): 9 s on 16 vCPUs (AMD EPYC).", "Our DFT code, r²SCAN single point with band energies (14 atoms, 60 k-points, bands at 12 k-points): 9 s on 4 vCPUs (AMD EPYC).", "Our DFT code, HSE06 single point with band energies (14 atoms, 75 k-points, bands at 1 k-point): 42 s on 16 vCPUs (Intel Xeon).", "Our DFT code, r²SCAN single point with band energies (14 atoms, 147 k-points, bands at 4 k-points): 14 s on 4 vCPUs (Intel Xeon).", "Our DFT code, r²SCAN DFPT Γ-point phonons, permittivity and Born charges with their ground state (14 atoms, 100 k-points, further k-points of its own for the field's response): 22 s on 16 vCPUs (AMD EPYC).", "pydefect, finite-size charge corrections, 63 runs: 2 to 6 s each on 4 vCPUs, summing to 3.0 min.", "Its runs, timed or not, include those on the perfect crystal, and any on an element, but not those behind its hull of competing phases."]}}